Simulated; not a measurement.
{"formula": "FeS2", "space_group": "Pa-3", "property": "sound speeds, the Debye temperature, and rough estimates of the thermal conductivity", "method": {"name": "Christoffel's equation for sound, starting from the crystal as relaxed in AM05", "program": "VASP 6.6.1", "run_in": "AM05", "by_quantity": ["Debye temperature, longitudinal speed of sound, transverse speed of sound: AM05, from the elastic constants"], "in_general": "The elastic constants, from strained cells in the ground state's own method, give the speeds and the Debye temperature. Cahill's model gives the conductivity of a glass, and Slack's formula a rough one for the crystal, with no scattering calculated and the anharmonicity guessed from Poisson's ratio. In our test on 51 measured crystals, with r²SCAN's elastic constants, Slack's was typically off by a factor of 2.6, either way. The ground state's own program gives the stresses. Our own scripts fit the elastic constants to them, and apply the published formulas."}, "structure": {"cell": {"a": 5.314}, "sites": [["Fe", "4a", 0, 0, 0], ["S", "8c", 0.3818, 0.3818, 0.3818]], "relaxed_in": "AM05", "starting_structure": "a measured one from the Crystallography Open Database"}, "values": {"longitudinal_sound_speed_of_a_polycrystal_in_km/s": 8.56, "shear_sound_speed_of_a_polycrystal_in_km/s": 5.39, "Debye_mean_of_the_sound_speeds_in_km/s": 5.9, "highest_sound_speed_in_any_direction_in_km/s": 9.31, "lowest_sound_speed_in_any_direction_in_km/s": 4.88, "acoustic_impedance_of_a_polycrystal_in_MRayl": 45.4, "Debye_temperature_from_the_elastic_constants_in_K": 756, "least_lattice_thermal_conductivity_at_300_K_by_Cahill's_model_in_W/(m_K)": 1.45, "lattice_thermal_conductivity_at_300_K_by_Slack's_formula_in_W/(m_K)": 60.9}, "notes_on_the_results": {"notes": ["Sound, from the elastic constants by VASP's AM05: in a polycrystal 8.56 km/s lengthwise and 5.39 in shear, from a bulk modulus of 183 GPa, a shear modulus of 154 GPa and a density of 5.31 g/cm³. Its acoustic impedance is 45.4 MRayl.", "The three waves' speeds in km/s are 9.31, 4.88 and 4.88 along a. Over all directions they range from 4.88 to 9.31.", "Debye temperature: 756 K, from a mean speed of 5.90 km/s, which is over the single crystal's directions and weights the slowest waves most.", "Cahill's model gives 1.45 W/(m K) at 300 K for the conductivity that its lattice would have as a glass, which is roughly the least that it could have.", "Slack's formula gives 61 W/(m K) at 300 K, for 12 atoms in the primitive cell and a Grüneisen parameter of 1.18, which is only guessed from Poisson's ratio, 0.17. No scattering of phonons was calculated."]}, "run_times": {"this_calculation": ["The learned potential PET-OMat, finite-difference Hessian to precondition DFT's relaxation, 2 runs (12 atoms): 14 s each on 4 vCPUs (AMD EPYC).", "VASP, AM05 relaxation in a fixed cell for the elastic constants, 2 runs (12 atoms, 11×11×11 k-mesh): 16 min (2 steps) and 19 min (3 steps) on 16 vCPUs (AMD EPYC).", "Together these used 9.5 vCPU-hours."]}}